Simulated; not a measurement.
{"formula": "Ni2InAl", "space_group": "P6_3/mmc", "property": "Bader charges", "method": {"name": "r²SCAN, with Bader's analysis of the density", "program": "our DFT code", "known_error": "In our tests on over 100 crystals, our DFT code's and VASP's mean charges of an element differed by 0.01 e in the median, and by about 0.3 e at most, in perchlorates, where our DFT code's match a calculation with all the electrons."}, "notes": ["A Bader charge is not an oxidation state: in a salt it's usually smaller, and in an alloy it also counts how the atoms share the space.", "Our own script averages the atoms' charges, and gives any maximum of the density on a bond between two like atoms of a non-metal or metalloid to those atoms.", "Electrons between the atoms, as in an electride, count as an atom's unless the density has a maximum there."], "structure": {"cell": {"a": 4.058, "c": 7.927}, "sites": [["Ni", "4f", "1/3", "2/3", 0.5821], ["In", "2c", "1/3", "2/3", 0.25], ["Al", "2a", 0, 0, 0]], "relaxed_in": "r²SCAN", "starting_structure": "a calculated one from the Alexandria database"}, "values": {"mean_charges_e": {"Ni": -1.06, "In": 0.42, "Al": 1.69}, "mean_basin_volumes_Å3": {"Ni": 15.9, "In": 17.1, "Al": 7.6}}, "ground_state": {"method": "r²SCAN", "program": "our DFT code", "energy_above_hull_meV_per_atom": 91, "magnetic_order": "none"}, "run_times": {"this_property": ["Our DFT code, r²SCAN single point with Bader charges (8 atoms, 1,008 k-points): 40 s on 4 vCPUs (Intel Xeon)."]}}